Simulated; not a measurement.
{"subject": "Diffusion of one Mn adatom at a B step (with a triangular microfacet) of Au(111)", "series": ["Adatoms at a B step (with a triangular microfacet) of Au(111), in which the adatom changes", "Mn adatoms at a B step (with a triangular microfacet) of metals' close-packed faces, in which the substrate's metal changes"], "substrate": "The cell has Au₉₆ and one adatom, in 11.60 × 13.60 Å at 90°, and is 25.6 Å high. It was cut from the fcc crystal (a = 4.101 Å in r²SCAN+rVV10), with close-packed rows along x, and its lowest 48 atoms are held. The slab is the vicinal (3 3 2) face, whose straight steps have no kinks and lie only five or six rows apart. The clean slab was relaxed in each semilocal method, also from one random shake, which found nothing lower by over 0.02 eV. No other reconstruction was tried, whatever the real face does.", "method": {"r²SCAN+rVV10": "Plane-wave PAW in the DFT code, with a cutoff of 510 eV (the middle of a smooth one), 3 × 3 k-points centred on Γ, Gaussian smearing of 0.15 eV extrapolated to zero, and a dipole correction. Spin is collinear, with a free moment. Each site and saddle is converged to 0.03 eV/Å on DFT's own forces, and each saddle's DFT curvature along its path is negative or nearly zero, unless a doubt says otherwise. Forces had an SCF tolerance of 1e-6 eV an atom, which is looser than the default. Each energy had the default, and the program's search for lower electronic states. Its search took in a site that another search had found, and that proved lower in this method.", "PBEsol": "Converged in the same way at its own lattice constant (-0.4%), with a cutoff of 420 eV. It had a search of its own, from r²SCAN+rVV10's paths. Its search took in a site that another search had found, and that proved lower in this method.", "RPBE": "Converged in the same way at its own lattice constant (+2.4%), with a cutoff of 420 eV. r²SCAN+rVV10's points didn't give its barriers, so it had a search of its own, from those paths.", "search": "The learned potential PET-OMat-S v1.0.0, corrected to this case's 41 r²SCAN+rVV10 points, proposed the structures. From 19 unlike places it found 6 sites and traced 7 paths between sites, and 3 exchanges with one surface atom, of which DFT followed the lowest if it came within about 0.6 eV of the hops. Every energy here is DFT's, but which sites a saddle joins, and the stability of each point in other directions, rest on that corrected potential.", "left_out": "The energies have no zero-point or thermal part, and no spin–orbit coupling. The cell is neutral, and the surface has no defects but those named."}, "known_errors": ["Against 5 measured barriers along steps, r²SCAN+rVV10's median error is 35% (0.27 eV), and against 10 measured Ehrlich–Schwoebel barriers it is 0.15 eV (120% of their mean size), with 0.68 eV the worst. PBEsol's are 39% and 136%, and RPBE's 30% and 98%. Always guessing the median measured value would err by 18% and 0.05 eV (44%), so both miss our marks. It was noticed afterwards that one measured descent probably counts from a trap at the step's brink. Counted so, r²SCAN+rVV10's median error falls to 0.10 eV (85%), which still misses. Real steps have kinks, at which descent can be easier. On flat faces, mostly of metals, r²SCAN+rVV10's barriers have a median error of 26% against 87 measurements, which misses our mark of 20%.", "Against 26 measured adsorption energies of metal atoms, nearly all on metals, r²SCAN+rVV10's median error is 26% (0.53 eV; always guessing the measured median gives 15%), and it binds too strongly in 21. That misses our mark of 10%.", "A harder search from other starts, begun on another potential, was made for 7 random cases of this sort (1 slower one had not ended, and may do worse). It changed none of 27 barriers by over 0.03 eV, and 1 more had a value in only one of the searches. Rearranged structures are only met by chance, and it met one over 0.1 eV below the usual search's lowest in none of those cases.", "In 4 random cases at steps, one more layer with a finer k-mesh and more vacuum changed barriers by a mean of 0.02 eV (4% of their mean size) and at most 0.05 eV, and adsorption energies by a mean of 0.01 eV (1% or less of their mean size) and at most 0.01 eV. It changed one case's Ehrlich–Schwoebel barriers by more, from +0.09 to -0.06 eV by a hop, and from -0.07 to -0.16 by exchange. Wider terraces weren't tried. "], "meanings": "An adsorption energy is from the clean slab and the free atom, and is negative where the atom binds. The terrace's hop runs along the step, between the first and second rows behind the edge's own. A barrier for descending counts from the lowest site at the brink, or from the terrace's if the brink has none. An Ehrlich–Schwoebel barrier is the descent's saddle less that of the terrace's hop. In an exchange the adatom takes the place of an atom of the edge, and pushes it out to the step's foot. Exchange on the terrace and along the foot isn't covered, though on some (100) faces it is the terrace's easier move.", "doubts": ["Some of these results are doubtful; see the notes after them."], "energies_eV": {"barrier for hopping on the terrace": {"r²SCAN+rVV10": 0.105, "PBEsol": 0.094, "RPBE": 0.102}, "barrier for hopping along the step's foot": {"r²SCAN+rVV10": 0.259, "PBEsol": 0.288, "RPBE": 0.219}, "barrier for descending by exchange": {"r²SCAN+rVV10": 0.027, "PBEsol": 0.057, "RPBE": 0.02}, "Ehrlich–Schwoebel barrier, by exchange": {"PBEsol": -0.045, "RPBE": -0.059}, "energy at the step's foot, from the terrace": {"PBEsol": -0.753}, "adsorption energy at the step's foot": {"r²SCAN+rVV10": -3.712, "PBEsol": -3.914, "RPBE": -2.872}}, "not_found": ["The barrier for descending by a hop isn't given, as the searches disagree on the route. r²SCAN+rVV10's has its top at 0.34 eV, and at 0.32 in RPBE, whose own search found another at 0.19. Which of them is right wasn't settled.", "The adsorption energy in the rearranged structure isn't given in r²SCAN+rVV10, as a structure that it uses has a whole endless row of the surface slid along, which only so small a cell allows."], "agreement_between_methods": ["The barrier for hopping along the step's foot spans 0.069 eV among these 3 methods, or 27% of their mean size.", "The adsorption energy at the step's foot spans 1.042 eV among these 3 methods, or 30% of their mean size.", "They agree on the sign of each energy that more than one of them gives."], "rates_per_second": {"about": "At 25, 100, 250 and 400 °C, for crossing one copy of that saddle from the site that its barrier counts from, by transition-state theory with no tunnelling or recrossing. Every method takes r²SCAN+rVV10's prefactors, which treat the adatom alone, on a held slab, as a quantum harmonic oscillator. The prefactors haven't been checked against measurements, and an error of 0.1 eV in a barrier changes a rate 49-fold at 25 °C and 5.6-fold at 400 °C.", "hopping on the terrace": {"prefactor": "1.5e12, 1.5e12, 1.5e12, 1.5e12 (from vibrations of 1.5, 4.3 and 5.8 THz at the site, and 4.4 and 5.8 THz across the saddle)", "note": "The barrier is under 3 kT from 100 °C in PBEsol, and from 250 °C in r²SCAN+rVV10 and RPBE. The motion is then no longer by separate hops, and the rate is only a scale.", "r²SCAN+rVV10": "2.5e10, 5.7e10, 1.4e11, 2.4e11", "PBEsol": "3.8e10, 8.0e10, 1.8e11, 2.9e11", "RPBE": "2.8e10, 6.2e10, 1.5e11, 2.6e11", "fastest_over_slowest": "1.5, 1.4, 1.3, 1.2"}, "hopping along the step's foot": {"prefactor": "2.2e12, 2.2e12, 2.2e12, 2.2e12 (from vibrations of 2.6, 4.5 and 5.2 THz at the site, and 4.8 and 6.0 THz across the saddle)", "r²SCAN+rVV10": "9.1e7, 6.9e8, 6.9e9, 2.5e10", "PBEsol": "2.9e7, 2.8e8, 3.7e9, 1.5e10", "RPBE": "4.3e8, 2.4e9, 1.7e10, 5.0e10", "fastest_over_slowest": "15, 8.5, 4.6, 3.3"}, "descending by exchange": {"prefactor": "1.5e12, 1.5e12, 1.5e12, 1.5e12 (assumed to be that for hopping on the terrace, so these rates may be tenfold off or more)", "note": "The barrier is under 3 kT from 25 °C in r²SCAN+rVV10, PBEsol and RPBE. The motion is then no longer by separate hops, and the rate is only a scale.", "r²SCAN+rVV10": "5.2e11, 6.4e11, 8.2e11, 9.3e11", "PBEsol": "1.6e11, 2.5e11, 4.2e11, 5.6e11", "RPBE": "6.8e11, 8.0e11, 9.5e11, 1.1e12", "fastest_over_slowest": "4.2, 3.2, 2.3, 1.9"}}, "sites_and_saddles_in_r²SCAN+rVV10": {"terrace site": {"nearest_neighbours_A": "2 Au at 2.53, 1 Au at 2.81, 1 Au at 2.89", "distance_beyond_the_edge's_row_A": -4.93, "height_over_the_edge's_row_A": 2.04, "most_displaced_atom_of_the_slab": "Au, by 0.26 Å", "adatom's_Hirshfeld_moment_muB": 4.84, "cell's_moment_muB": 4.95, "change_in_the_work_function_eV": -0.49, "atoms_around_the_adatom_A": "Mn 0.00 0.00 0.00; Au -1.63 0.42 -1.89; Au 1.63 0.42 -1.89; Au 0.00 -1.92 -2.06; Au 0.00 2.63 -1.19; Au -2.94 -2.01 -2.23; Au 2.94 -2.01 -2.23"}, "saddle on the terrace": {"energy_over_the_terrace_site_eV": 0.105, "nearest_neighbours_A": "2 Au at 2.52, 1 Au at 2.87, 1 Au at 2.95", "distance_beyond_the_edge's_row_A": -3.62, "height_over_the_edge's_row_A": 2.03, "most_displaced_atom_of_the_slab": "Au, by 0.26 Å", "adatom's_Bader_charge_e": 0.89, "adatom's_Hirshfeld_moment_muB": 4.86, "cell's_moment_muB": 4.94, "change_in_the_work_function_eV": -0.51, "adatom's_rough_share_of_the_motion_along_the_path": 0.95, "atoms_around_the_adatom_A": "Mn 0.00 0.00 0.00; Au -0.92 -0.97 -2.13; Au 0.78 1.72 -1.67; Au 2.01 -0.82 -1.88; Au -2.15 1.44 -1.41; Au 0.63 -3.26 -2.43"}, "site at the brink": {"energy_over_the_terrace_site_eV": 0.026, "nearest_neighbours_A": "1 Au at 2.57, 2 Au at 2.58", "distance_beyond_the_edge's_row_A": -1.5, "height_over_the_edge's_row_A": 2.06, "most_displaced_atom_of_the_slab": "Au, by 0.11 Å", "adatom's_Bader_charge_e": 0.85, "adatom's_Hirshfeld_moment_muB": 4.88, "cell's_moment_muB": 4.98, "change_in_the_work_function_eV": -0.55, "atoms_around_the_adatom_A": "Mn 0.00 0.00 0.00; Au 0.00 1.90 -1.73; Au 1.54 -0.63 -1.97; Au -1.54 -0.63 -1.97; Au 0.00 -2.95 -2.41; Au 2.89 1.80 -1.73; Au -2.89 1.80 -1.73"}, "saddle of the descent by a hop, whose barrier isn't given": {"energy_over_the_terrace_site_eV": 0.369, "nearest_neighbours_A": "2 Au at 2.51", "distance_beyond_the_edge's_row_A": 0.88, "height_over_the_edge's_row_A": 1.73, "most_displaced_atom_of_the_slab": "Au, by 0.18 Å", "adatom's_Bader_charge_e": 0.78, "adatom's_Hirshfeld_moment_muB": 5.02, "cell's_moment_muB": 5.0, "change_in_the_work_function_eV": -0.54, "adatom's_rough_share_of_the_motion_along_the_path": 0.96, "atoms_around_the_adatom_A": "Mn 0.00 0.00 0.00; Au 1.63 -0.59 -1.82; Au -1.63 -0.59 -1.82; Au 0.00 -2.92 -2.07; Au 0.00 1.02 -3.59; Au 2.93 -3.02 -2.06; Au -2.93 -3.02 -2.06"}, "saddle of the descent by exchange": {"energy_over_the_terrace_site_eV": 0.054, "nearest_neighbours_A": "1 Au at 2.50, 1 Au at 2.54, 1 Au at 2.68", "distance_beyond_the_edge's_row_A": -1.03, "height_over_the_edge's_row_A": 1.8, "most_displaced_atom_of_the_slab": "Au, by 0.60 Å", "adatom's_Bader_charge_e": 0.9, "adatom's_Hirshfeld_moment_muB": 4.75, "cell's_moment_muB": 4.88, "change_in_the_work_function_eV": -0.47, "adatom's_rough_share_of_the_motion_along_the_path": 0.25, "atoms_around_the_adatom_A": "Mn 0.00 0.00 0.00; Au -0.46 1.92 -1.54; Au 1.19 -1.28 -1.84; Au -1.72 -1.09 -1.74; Au 2.31 1.22 -1.48; Au -3.19 1.30 -1.54; Au -0.34 0.40 -4.04; Au -0.35 -3.52 -2.26"}, "site at the step's foot": {"nearest_neighbours_A": "1 Au at 2.59, 4 Au at 2.73", "distance_beyond_the_edge's_row_A": 2.43, "height_over_the_edge's_row_A": -0.15, "most_displaced_atom_of_the_slab": "Au, by 0.38 Å", "adatom's_Bader_charge_e": 0.98, "adatom's_Hirshfeld_moment_muB": 4.65, "cell's_moment_muB": 4.78, "change_in_the_work_function_eV": -0.19, "atoms_around_the_adatom_A": "Mn 0.00 0.00 0.00; Au 0.00 -0.94 -2.41; Au -1.43 1.63 -1.65; Au 1.43 1.63 -1.65; Au -1.42 -2.32 -0.20; Au 1.42 -2.32 -0.19; Au 2.90 -0.76 -2.07; Au -2.90 -0.76 -2.08"}, "saddle along the step's foot": {"energy_over_the_terrace_site_eV": -0.435, "nearest_neighbours_A": "1 Au at 2.54, 1 Au at 2.55, 2 Au at 2.74", "distance_beyond_the_edge's_row_A": 2.38, "height_over_the_edge's_row_A": -0.09, "most_displaced_atom_of_the_slab": "Au, by 0.26 Å", "adatom's_Bader_charge_e": 0.96, "adatom's_Hirshfeld_moment_muB": 4.74, "cell's_moment_muB": 4.87, "change_in_the_work_function_eV": -0.23, "adatom's_rough_share_of_the_motion_along_the_path": 0.78, "atoms_around_the_adatom_A": "Mn 0.00 0.00 0.00; Au 0.00 -2.53 -0.14; Au 0.00 1.77 -1.84; Au -1.46 -0.78 -2.19; Au 1.46 -0.78 -2.19; Au -2.86 -2.38 -0.29; Au 2.86 -2.38 -0.29; Au -2.89 1.68 -1.80; Au 2.90 1.68 -1.80"}, "rearranged structure": {"energy_over_the_terrace_site_eV": -0.725, "nearest_neighbours_A": "2 Au at 2.65, 1 Au at 2.70, 1 Au at 2.72, 2 Au at 2.75", "distance_beyond_the_edge's_row_A": 1.26, "height_over_the_edge's_row_A": -0.4, "most_displaced_atom_of_the_slab": "Au, by 2.91 Å, with its neighbours 1 Mn at 2.65, 1 Au at 2.67, 1 Au at 2.69, 1 Au at 2.73, 1 Au at 2.75, 1 Au at 2.78, 1 Au at 2.79, 1 Au at 2.83 Å", "adatom's_Bader_charge_e": 1.06, "adatom's_Hirshfeld_moment_muB": 4.48, "cell's_moment_muB": 4.7, "change_in_the_work_function_eV": -0.01, "atoms_around_the_adatom_A": "Mn 0.00 0.00 0.00; Au -1.27 -2.32 0.20; Au 1.57 0.01 -2.14; Au -1.20 1.98 -1.40; Au 1.58 2.15 -0.51; Au 1.58 -2.23 0.19; Au -2.71 -0.09 -0.48; Au 3.21 0.00 0.04; Au 0.12 -2.35 -2.33"}}, "clean_surface": {"work_function_eV": {"r²SCAN+rVV10": 5.19, "PBEsol": 5.21, "RPBE": 4.96}}, "free_atom": {"moment_muB": {"r²SCAN+rVV10": 5.0, "PBEsol": 5.0, "RPBE": 5.0}}, "notes_on_the_results": {"doubts": ["The search met a structure in which the atom has gone beneath the surface, or displaced or reacted with its atoms, and which is 0.03 eV lower in r²SCAN+rVV10 and 0.44 eV lower in RPBE. So any barriers are those of a metastable adatom, and the barrier to that structure, which wasn't calculated, may be lower.", "At the rearranged structure an atom far from the adatom has moved by 1.7 Å, so its energy probably depends on the cell's size."]}, "run_times": ["r²SCAN+rVV10 relaxation of a bulk metal in the DFT code (1 atoms): 8 s on 8 vCPUs (AMD EPYC).", "r²SCAN+rVV10 relaxation of a clean slab (96 atoms): 1,033 s on 16 vCPUs (Intel Xeon).", "search for sites and paths on the learned potential PET-OMat-S v1.0.0 (97 atoms): 473 s on 8 vCPUs (Intel Xeon).", "r²SCAN+rVV10 single points that steer the search in the DFT code, 11 runs (97 atoms): 16 to 26 s each on one H100.", "search for sites and paths on the learned potential PET-OMat-S v1.0.0, corrected to the DFT points so far, 22 runs (97 atoms): 126 to 619 s each on 8 vCPUs (AMD EPYC, Intel Xeon).", "r²SCAN+rVV10 points that settle a minimum, and its search for lower states, in the DFT code, 6 runs (97 atoms): 38 to 63 s each on one H100.", "r²SCAN+rVV10 points that settle a saddle, and its search for lower states, in the DFT code, 5 runs (97 atoms): 61 to 67 s each on one H100.", "r²SCAN+rVV10 single point of a clean slab, with the search for lower states, in the DFT code (96 atoms): 1,977 s on 16 vCPUs (Intel Xeon 6975P-C).", "r²SCAN+rVV10 states of a free atom in the DFT code (1 atoms): 39 s on 8 vCPUs (AMD EPYC).", "r²SCAN+rVV10 single points for the adatom's vibrations in the DFT code, 7 runs (97 atoms): 58 to 66 s each on one H100.", "PBEsol relaxation of a bulk metal in the DFT code (1 atoms): 7 s on 8 vCPUs (AMD EPYC).", "PBEsol relaxation of a clean slab, 2 runs (96 atoms): 101 to 1,015 s each on 16 vCPUs (Intel Xeon, Intel Xeon 6975P-C).", "PBEsol single point of a clean slab, with the search for lower states, in the DFT code (96 atoms): 1,478 s on 16 vCPUs (Intel Xeon).", "PBEsol states of a free atom in the DFT code (1 atoms): 10 s on 8 vCPUs (AMD EPYC).", "PBEsol points that settle a minimum, and its search for lower states, in the DFT code, 6 runs (97 atoms): 33 to 63 s each on one H100.", "PBEsol points that settle a saddle, and its search for lower states, in the DFT code, 5 runs (97 atoms): 41 to 62 s each on one H100.", "RPBE relaxation of a bulk metal in the DFT code (1 atoms): 7 s on 8 vCPUs (AMD EPYC).", "RPBE relaxation of a clean slab, 2 runs (96 atoms): 78 to 1,030 s each on 16 vCPUs (AMD EPYC, Intel Xeon Platinum 8488C).", "RPBE single point of a clean slab, with the search for lower states, in the DFT code (96 atoms): 596 s on 16 vCPUs (Intel Xeon).", "RPBE states of a free atom in the DFT code (1 atoms): 13 s on 8 vCPUs (AMD EPYC).", "RPBE points that settle a minimum, and its search for lower states, in the DFT code, 11 runs (97 atoms): 30 to 78 s each on one H100.", "RPBE points that settle a saddle, and its search for lower states, in the DFT code, 14 runs (97 atoms): 37 to 90 s each on one H100.", "RPBE single points that steer the search in the DFT code, 16 runs (97 atoms): 13 to 24 s each on one H100.", "PBEsol single points that steer the search in the DFT code, 5 runs (97 atoms): 13 to 24 s each on one H100."]}